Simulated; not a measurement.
{"formula": "Zr2RuAl3", "space_group": "P6_3/mmc", "property": "surface energy and work function", "of": {"face": "(1 0 -1 1)", "terminations": ["Ru, with 2 Al at 0.34 Å beneath it as cut", "2 Al, with Zr at 0.56 Å beneath it as cut"]}, "method": {"name": "r²SCAN on a slab", "program": "dft", "known_error": "In our r²SCAN tests on four faces of Fe and Ni, work functions were 0.25 to 1.0 eV too low, and Fe's mean surface energy matched measurement; other magnets' are untested."}, "notes": ["The slab was started in the crystal's magnetic order, and no other was tried at the face.", "The surface stress is rough: in our test on one face of a metal, it went from 0.8 to 1.9 N/m with the mesh and the thickness.", "The slab's two sides differ, so its energy and stress are their means, and any pair of numbers is in the order of the terminations.", "The slab is bare and stoichiometric. A learned potential (PET-OMat) chose its cut and starting positions, from which r²SCAN relaxed it, with its middle held. A reconstruction may have been missed, and no other thickness was tried."], "caution": "The crystal's structure or ground state is in some doubt; see the notes after the results.", "structure": {"cell": {"a": 5.289, "c": 8.471}, "sites": [["Zr", "4f", "1/3", "2/3", 0.0565], ["Ru", "2a", 0, 0, 0], ["Al", "6h", 0.8341, 0.6682, 0.25]], "relaxed_in": "r²SCAN", "starting_structure": "a calculated one, made by putting other elements into a structure from the Materials Project or the Crystallography Open Database and relaxing it with the learned potential PET-OMat", "slab": {"atoms": 36, "thickness_A": 12.1, "surface_cell": {"a": 5.29, "b": 9.99, "gamma": 74.6}}}, "values": {"mean_surface_energy_J_per_m2": 2.06, "work_function_eV": [4.07, 4.04], "mean_tensile_surface_stress_averaged_over_directions_N_per_m": 2.5, "outer_atoms_move_out_from_slab_middle_A": [{"Ru": -0.45}, {"Al": -0.06}]}, "ground_state": {"method": "r²SCAN", "program": "dft", "energy_above_hull_meV_per_atom": 3, "magnetic_order": "ferromagnetic"}, "notes_on_the_results": {"notes": ["The cut breaks 27.5 Zr–Al (3.02 to 3.11 Å), 9.8 Zr–Ru (3.09 Å), 7.9 Al–Al (2.66 Å), 5.9 Ru–Al (2.61 Å) and 5.9 Zr–Zr (3.20 Å) bonds per nm², for the two new faces together.", "Another cut of this face gives 1.96 J/m², as the mean of its two sides.", "Another cut of this face gives 2.05 J/m².", "The remaining notes are on the crystal's structure and ground state.", "DFT often gives a metal weak moments that the real one lacks, so this one's may not be real."]}, "run_times": {"this_property": ["The learned potential PET-OMat, first guess at the structure, which DFT may not use (12 atoms): 12 s on 4 vCPUs (AMD EPYC).", "The learned potential PET-OMat, screening and relaxations of candidate slabs, 3 runs (at most 96 atoms): from 41 s (1 face) to 3.0 min (12 faces) on 16 vCPUs (AMD EPYC), summing to 5.0 min.", "r²SCAN relaxation in a fixed cell (36 atoms, 35 k-points, spin-polarised, cell with vacuum, 5 steps): 6 s on one H100 GPU.", "r²SCAN relaxation in a fixed cell, 5 runs (spin-polarised, cell with vacuum): from 75 s (24 atoms, 49 k-points, 8 steps) to 6.0 min (72 atoms, 16 k-points, 5 steps) on 16 vCPUs (AMD EPYC), summing to 16 min.", "r²SCAN single point, 2 runs (spin-polarised): 3.0 min (36 atoms, 77 k-points, cell with vacuum) and 5.6 min (12 atoms, 1,155 k-points) on 4 vCPUs.", "r²SCAN single point, 7 runs (spin-polarised): from 15 s (12 atoms, 968 k-points) to 5.4 min (72 atoms, 36 k-points, cell with vacuum) on 16 vCPUs, summing to 18 min.", "Together these used 11 vCPU-hours and 6 s of an H100.", "These runs were for 5 cuts of its faces together."]}}